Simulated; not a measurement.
{"formula": "KZn2(BO3)Br2", "space_group": "R32", "property": "dielectric response", "method": {"name": "r²SCAN perturbation theory, at 0 K", "program": "dft", "known_error": "In our tests against measurements, in r²SCAN, electronic permittivities of main-group and closed-shell compounds were typically 4% too high (65 crystals), and static ones under 20 were 4% off (85, mostly measured at room temperature)."}, "notes": ["The indices and the reflectance, at normal incidence, hold well below the gap and above the vibrations, and the polarisability is by Clausius and Mossotti's relation. A single permittivity is a mean over directions, and the single index and the reflectance follow from the mean electronic permittivity. The principal indices are listed lowest first, and the birefringence is their spread.", "Tensors have x along a and y in the plane of a and b, and a Born tensor is that of the atom at its site's listed position, with a row for each direction of the field.", "The listed frequencies are harmonic, at Γ and transverse, with each degenerate set given once. Stability away from Γ wasn't calculated.", "The static permittivity is for a cell that keeps its shape, so it leaves out any part from a piezoelectric strain.", "The remaining notes are on the crystal's structure and ground state.", "The gap in r²SCAN is typically 20 to 30% too narrow, by our tests."], "structure": {"cell": {"a": 4.967, "c": 28.367}, "sites": [["K", "3a", 0, 0, 0], ["Zn", "6c", 0, 0, 0.1917], ["B", "3b", 0, 0, 0.5], ["O", "9e", 0.7234, 0, 0.5], ["Br", "6c", 0, 0, 0.2763]], "relaxed_in": "r²SCAN", "starting_structure": "a calculated one from the Open Quantum Materials Database"}, "values": {"static_permittivity": 4.86, "electronic_permittivity": 2.56, "ionic_permittivity": 2.3, "refractive_index": 1.6, "principal_refractive_indices": [1.587, 1.587, 1.624], "birefringence": 0.037, "reflectance_below_the_gap": 0.053, "electronic_polarisability_Å3_per_formula_unit": 16.5, "static_permittivity_tensor": [[4.48, 0, 0], [0, 4.48, 0], [0, 0, 5.62]], "electronic_permittivity_tensor": [[2.52, 0, 0], [0, 2.52, 0], [0, 0, 2.64]], "born_charges_e": [{"site": "K", "mean": 1.14, "tensor": [[1.15, 0, 0], [0, 1.15, 0], [0, 0, 1.12]]}, {"site": "Zn", "mean": 2.04, "tensor": [[1.97, -0.01, 0], [0.01, 1.97, 0], [0, 0, 2.18]]}, {"site": "B", "mean": 2.09, "tensor": [[2.94, 0, 0], [0, 2.94, 0], [0, 0, 0.4]]}, {"site": "O", "mean": -1.79, "tensor": [[-2.67, 0, 0], [0, -1.65, -0.35], [0, -0.41, -1.05]]}, {"site": "Br", "mean": -0.97, "tensor": [[-0.77, 0, 0], [0, -0.77, 0], [0, 0, -1.37]]}], "infrared_active_frequencies_cm-1": [34, 62, 101, 118, 160, 194, 200, 218, 393, 494, 693, 713, 1262], "permittivity_that_each_adds": [0.07, 0.01, 0.57, 0.51, 0.18, 0.06, 0.31, 0.04, 0.33, 0.03, 0.02, 0.02, 0.15], "other_optical_frequencies_cm-1": [113, 238, 970], "highest_polar_longitudinal_frequency_cm-1": 1318}, "ground_state": {"method": "r²SCAN", "program": "dft", "energy_above_hull_meV_per_atom": 0, "magnetic_order": "none"}, "notes_on_the_results": {"notes": ["Of the 2.30 that the ions add to the mean permittivity, 0.57 comes from the vibration at 101 cm⁻¹ (kinetic energy 85% K), 0.51 from that at 118 cm⁻¹ (78% K and 21% Br) and 0.33 from that at 393 cm⁻¹ (63% O, 25% Zn and 13% B). The polar vibrations' mean frequency, weighted by what each adds and taken over inverse squares, is 140 cm⁻¹. That leaves out those under 101 cm⁻¹, which together add only 0.08.", "The lowest optical vibration's kinetic energy is 38% Br, 32% Zn, 16% O and 11% K, and the highest one's 74% B and 26% O."]}, "run_times": {"this_property": ["r²SCAN DFPT Γ-point phonons, permittivity and Born charges with their ground state (9 atoms, 49 k-points, further k-points of its own for the field's response): 19 s on 16 vCPUs (AMD EPYC)."]}}